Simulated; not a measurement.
{"formula": "CsNiBr3", "space_group": "P6_3/mmc", "property": "a calculation that gave no result", "of": {"calculation": "magnetocrystalline anisotropy", "settings": {"functional": "r2SCAN", "self-consistent": false}}, "method": {"name": "magnetocrystalline anisotropy, for the crystal as relaxed in r²SCAN+U+rVV10 (U = 2.4 eV on Ni)", "program": "dft"}, "notes": ["The remaining notes are on the crystal's structure and ground state.", "In our tests on five chlorides and bromides, the gap in r²SCAN with a U was up to 1.5 eV too narrow.", "r²SCAN+U+rVV10 can choose the wrong magnetic order, or give one to a crystal that really has none."], "structure": {"cell": {"a": 7.453, "c": 6.225}, "sites": [["Cs", "2c", "1/3", "2/3", 0.25], ["Ni", "2a", 0, 0, 0], ["Br", "6h", 0.842, 0.684, 0.25]], "relaxed_in": "r²SCAN+U+rVV10 (U = 2.4 eV on Ni)", "starting_structure": "a measured one from the Crystallography Open Database"}, "ground_state": {"method": "r²SCAN+U+rVV10", "program": "dft", "energy_above_hull_meV_per_atom": 0, "magnetic_order": "antiferromagnetic"}, "notes_on_the_results": {"notes": ["The anisotropy is not settled, since the spins' response to spin–orbit coupling comes out unstable. An unstable response may be the method's fault, or the calculated collinear order may be no minimum."]}, "run_times": {"this_calculation": ["r²SCAN single point with force-theorem magnetic anisotropy, stopped by an error, 3 runs (20 atoms, 18 k-points, spin-polarised): 46 to 80 s each on 16 vCPUs (AMD EPYC), summing to 3.0 min."]}}